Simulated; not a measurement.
{"material": "amorphous Nd₀.₈B₀.₂O₁.₂₉N₀.₁₄ on Ge", "family": "amorphous insulators on silicon, germanium and other cubic channels", "design": {"channel": "Ge", "host": "Nd", "guest": "B", "share": 0.2, "nitrogen": 0.1}, "what": "one periodic stack of amorphous Nd₀.₈B₀.₂O₁.₂₉N₀.₁₄ and Ge(001), with two interfaces", "formula": "Nd40B10Ge88N8O79", "method": "A stack is periodic, with two abrupt interfaces on Ge(001), and has no native oxide, interlayer, hydrogen or fixed charge. The insulator has just enough extra anions to take the electrons of the faces' cut bonds. The insulator was melted and quenched between the faces by the learned potential PET-MAD, with every mass set to 25 u, under restraints that keep the channel whole, its back bonds free of anions, the anions apart and the film unpolarised. Then r²SCAN relaxed it for up to about eight steps at one k-point, with the channel's inner planes held, and lined up the two sides by the potentials at their atoms. The insulator's edges are medians over 6 cells of the glass alone, which PET-MAD quenched and r²SCAN relaxed. They are from PBE0 with 1/ε∞ of exact exchange, in one snapshot of PET-MAD's zero-point and 300 K vibrations. The channel's edges are HSE06's at r²SCAN's lattice, with the valence edge raised as spin–orbit coupling raises r²SCAN's. The code is our DFT code, but for the channel's lattice and spin–orbit shift and the glass's ε∞, which are VASP's.", "check_against_measurements": {"summary": "This method failed its check, against internal photoemission from one group on 12 channels and photoemission from seven groups on silicon. Between channels, a change in the insulator's conduction edge over the channel's valence edge was 0.68 eV off (root mean square), where 0.5 was allowed and predicting no change gives 0.70. A change of insulator was 0.69 eV off for electrons, against 0.64, and 0.87 for holes, against 0.92. Without silica, both were about twice as far off as predicting no change. Against internal photoemission, the conduction edges of insulators other than silica lay 0.5 eV too low on silicon, on average, and 0.5 eV too high on germanium. Barriers for holes were 0.7 eV too high on average, and Al₂O₃'s and HfO₂'s on silicon 0.9 to 2.3 eV too high. Nine of the alloy channels weren't compared, SiGe among them. The channel's gap, which the barrier for electrons subtracts, is unchecked, as are the density, the permittivity and the bonds.", "properties": {}}, "known_limit": "Where our DFT code holds a lanthanide's 4f shell in the core, it uses pslibrary's PAW files with an added f projector. That projector was set by agreement with VASP, so a repeat in VASP isn't wholly independent.", "caveats": ["The potential feels no long-range field, and it sets where the ions near the interface end up, and so the interface's dipole. Melting eight pairs again in r²SCAN moved their mean barriers by up to 0.7 eV, and the standard errors leave that out.", "A stack has a gap if r²SCAN gives it over 0.3 eV at its one k-point. The others are averaged in, and the mean is unsound if they are the majority.", "The learned potential treated Nd as La. DFT has Nd with its 4f shell in the core, so the edges leave out any 4f levels.", "By our own rule, a cell is partly crystallised if its cations' strongest Bragg peak is over half a perfect crystal's. Glassy ones have 0.15 to 0.4 of it, and some lie between.", "The hybrid's gaps of these glasses can miss those of real films by about 2 eV either way. Silica's is 9.9 eV against a measured 8.9 (Afanas'ev and Stesmans, 2000)."], "this_stack": {"electron_barrier_ev": 2.481, "hole_barrier_ev": 1.568, "r2scan_gap_at_one_k_point_ev": 0.791}, "mean_of_all_stacks": {"electron_barrier_ev": null, "hole_barrier_ev": null, "percent_with_a_gap": 40.0}, "partly_crystallised": false, "strongest_bragg_peak_of_the_cations": 0.204, "mean_atom_of_the_channel_faces": {"bonds_to_insulator_anions": 2.0, "bonds_to_insulator_cations": 0.0, "bonds_along_the_face": 0.0, "share_with_under_four_bonds": 0.0}, "largest_force_left_ev_angstrom": 0.256, "quench_ps": 13.8, "structure_from_learned_potential": {"lattice_angstrom": [[11.361, 0.0, 0.0], [0.0, 11.361, 0.0], [0.0, 0.0, 34.323]], "sites_fractional": [["Ge", 0.9927, 0.9853, 0.4131], ["Ge", 0.262, 0.2611, 0.4124], ["Ge", 0.9896, 0.5116, 0.4152], ["Ge", 0.2762, 0.7732, 0.4193], ["Ge", 0.4884, 0.9834, 0.4138], ["Ge", 0.7715, 0.29, 0.4219], ["Ge", 0.4793, 0.4937, 0.4195], ["Ge", 0.775, 0.7688, 0.4142], ["Ge", 0.1223, 0.384, 0.3756], ["Ge", 0.3749, 0.1202, 0.3715], ["Ge", 0.1348, 0.875, 0.3729], ["Ge", 0.3768, 0.6342, 0.3755], ["Ge", 0.6265, 0.3861, 0.376], ["Ge", 0.8723, 0.1351, 0.379], ["Ge", 0.6311, 0.8775, 0.3741], ["Ge", 0.8774, 0.6332, 0.3699], ["Ge", 0.9998, 0.2525, 0.334], ["Ge", 0.2503, 0.0008, 0.3303], ["Ge", 0.0068, 0.7544, 0.3307], ["Ge", 0.2526, 0.5045, 0.3333], ["Ge", 0.5043, 0.2525, 0.3329], ["Ge", 0.7529, 0.0069, 0.3334], ["Ge", 0.5056, 0.7514, 0.3326], ["Ge", 0.751, 0.5025, 0.3316], ["Ge", 0.125, 0.125, 0.2896], ["Ge", 0.375, 0.375, 0.2896], ["Ge", 0.125, 0.625, 0.2896], ["Ge", 0.375, 0.875, 0.2896], ["Ge", 0.625, 0.125, 0.2896], ["Ge", 0.875, 0.375, 0.2896], ["Ge", 0.625, 0.625, 0.2896], ["Ge", 0.875, 0.875, 0.2896], ["Ge", 0.0, 0.0, 0.2482], ["Ge", 0.25, 0.25, 0.2482], ["Ge", 0.0, 0.5, 0.2482], ["Ge", 0.25, 0.75, 0.2482], ["Ge", 0.5, 0.0, 0.2482], ["Ge", 0.75, 0.25, 0.2482], ["Ge", 0.5, 0.5, 0.2482], ["Ge", 0.75, 0.75, 0.2482], ["Ge", 0.125, 0.375, 0.2069], ["Ge", 0.375, 0.125, 0.2069], ["Ge", 0.125, 0.875, 0.2069], ["Ge", 0.375, 0.625, 0.2069], ["Ge", 0.625, 0.375, 0.2069], ["Ge", 0.875, 0.125, 0.2069], ["Ge", 0.625, 0.875, 0.2069], ["Ge", 0.875, 0.625, 0.2069], ["Ge", 0.0, 0.25, 0.1655], ["Ge", 0.25, 0.0, 0.1655], ["Ge", 0.0, 0.75, 0.1655], ["Ge", 0.25, 0.5, 0.1655], ["Ge", 0.5, 0.25, 0.1655], ["Ge", 0.75, 0.0, 0.1655], ["Ge", 0.5, 0.75, 0.1655], ["Ge", 0.75, 0.5, 0.1655], ["Ge", 0.125, 0.125, 0.1241], ["Ge", 0.375, 0.375, 0.1241], ["Ge", 0.125, 0.625, 0.1241], ["Ge", 0.375, 0.875, 0.1241], ["Ge", 0.625, 0.125, 0.1241], ["Ge", 0.875, 0.375, 0.1241], ["Ge", 0.625, 0.625, 0.1241], ["Ge", 0.875, 0.875, 0.1241], ["Ge", 0.0026, 0.9985, 0.0825], ["Ge", 0.2549, 0.246, 0.0804], ["Ge", 0.0074, 0.493, 0.0814], ["Ge", 0.255, 0.7478, 0.0813], ["Ge", 0.5039, 0.9982, 0.0806], ["Ge", 0.7581, 0.2432, 0.0811], ["Ge", 0.5041, 0.4989, 0.0827], ["Ge", 0.7546, 0.747, 0.0839], ["Ge", 0.1313, 0.3693, 0.0365], ["Ge", 0.3775, 0.1172, 0.0371], ["Ge", 0.1298, 0.876, 0.0419], ["Ge", 0.3936, 0.633, 0.0398], ["Ge", 0.6331, 0.3736, 0.0425], ["Ge", 0.8879, 0.1216, 0.0375], ["Ge", 0.6457, 0.8793, 0.0413], ["Ge", 0.8796, 0.622, 0.0436], ["Ge", 0.0376, 0.2105, 0.993], ["Ge", 0.2325, 0.0036, 0.9956], ["Ge", 0.9885, 0.7616, 0.0039], ["Ge", 0.2856, 0.4876, 0.0012], ["Ge", 0.4979, 0.2667, 0.0005], ["Ge", 0.7863, 0.9759, 0.9952], ["Ge", 0.5509, 0.7366, 0.9995], ["Ge", 0.7486, 0.5079, 0.0016], ["O", 0.5337, 0.8011, 0.9535], ["O", 0.6754, 0.5183, 0.5373], ["O", 0.43, 0.3676, 0.6297], ["O", 0.6678, 0.3955, 0.6838], ["Nd", 0.2141, 0.7062, 0.8139], ["O", 0.5573, 0.877, 0.5416], ["Nd", 0.902, 0.058, 0.59], ["N", 0.1373, 0.1069, 0.9704], ["O", 0.858, 0.6041, 0.7853], ["O", 0.7134, 0.4607, 0.8627], ["B", 0.075, 0.5057, 0.6395], ["O", 0.8793, 0.5506, 0.6898], ["O", 0.2542, 0.4359, 0.5605], ["O", 0.3786, 0.983, 0.6124], ["Nd", 0.9272, 0.4864, 0.833], ["Nd", 0.4959, 0.2486, 0.4663], ["Nd", 0.2682, 0.3318, 0.8065], ["O", 0.1349, 0.1269, 0.5799], ["Nd", 0.877, 0.8069, 0.7713], ["O", 0.9964, 0.5894, 0.4602], ["O", 0.8933, 0.8674, 0.9788], ["O", 0.8403, 0.3355, 0.7982], ["B", 0.5359, 0.7845, 0.8309], ["O", 0.7265, 0.0406, 0.9526], ["N", 0.6272, 0.9839, 0.6855], ["Nd", 0.7763, 0.4537, 0.7409], ["O", 0.999, 0.9128, 0.5432], ["Nd", 0.7135, 0.625, 0.9094], ["O", 0.48, 0.561, 0.8994], ["O", 0.8783, 0.4056, 0.4328], ["O", 0.975, 0.2703, 0.9486], ["O", 0.6177, 0.3753, 0.5989], ["B", 0.5353, 0.313, 0.6203], ["O", 0.4655, 0.6576, 0.5534], ["N", 0.9376, 0.4319, 0.5414], ["O", 0.2942, 0.408, 0.7429], ["O", 0.9542, 0.8392, 0.7084], ["Nd", 0.5134, 0.0497, 0.5649], ["O", 0.4746, 0.1739, 0.7869], ["O", 0.8018, 0.1827, 0.8713], ["N", 0.3977, 0.6563, 0.7197], ["Nd", 0.3615, 0.7249, 0.9186], ["Nd", 0.7066, 0.1887, 0.6834], ["O", 0.1743, 0.6528, 0.736], ["O", 0.859, 0.2258, 0.6313], ["Nd", 0.7668, 0.2415, 0.9308], ["O", 0.3927, 0.8768, 0.4365], ["O", 0.8462, 0.8446, 0.5851], ["O", 0.302, 0.9923, 0.5321], ["O", 0.9162, 0.7176, 0.5341], ["B", 0.0359, 0.926, 0.831], ["Nd", 0.652, 0.2577, 0.8305], ["Nd", 0.7277, 0.9536, 0.8619], ["O", 0.045, 0.6813, 0.9641], ["O", 0.506, 0.2201, 0.7186], ["O", 0.0237, 0.8017, 0.8275], ["O", 0.5464, 0.061, 0.4531], ["Nd", 0.0439, 0.7928, 0.4814], ["Nd", 0.1414, 0.1536, 0.8964], ["O", 0.6693, 0.1904, 0.7608], ["O", 0.1239, 0.4923, 0.8031], ["O", 0.4429, 0.7139, 0.8169], ["O", 0.7129, 0.2928, 0.4708], ["Nd", 0.0282, 0.1898, 0.6736], ["Nd", 0.4138, 0.0763, 0.6713], ["B", 0.9207, 0.8236, 0.5543], ["Nd", 0.6654, 0.7168, 0.5641], ["B", 0.9618, 0.3216, 0.5344], ["O", 0.443, 0.3629, 0.8454], ["O", 0.7421, 0.6425, 0.6217], ["O", 0.5521, 0.242, 0.9522], ["B", 0.9878, 0.9463, 0.6913], ["O", 0.8047, 0.9712, 0.8024], ["O", 0.2904, 0.8907, 0.7946], ["O", 0.0656, 0.0037, 0.4588], ["O", 0.5531, 0.1958, 0.6294], ["O", 0.8006, 0.4573, 0.9559], ["B", 0.2838, 0.6534, 0.7257], ["N", 0.0434, 0.6024, 0.6199], ["O", 0.1731, 0.3576, 0.8935], ["O", 0.8137, 0.7974, 0.8966], ["N", 0.1041, 0.403, 0.6559], ["O", 0.1983, 0.7037, 0.8783], ["O", 0.6498, 0.6199, 0.9822], ["B", 0.6694, 0.8966, 0.7058], ["Nd", 0.2384, 0.2953, 0.6108], ["Nd", 0.4815, 0.0228, 0.9354], ["O", 0.5776, 0.0987, 0.8719], ["O", 0.5164, 0.2507, 0.5319], ["O", 0.6943, 0.8093, 0.7286], ["Nd", 0.464, 0.4699, 0.5475], ["O", 0.4241, 0.8952, 0.8878], ["Nd", 0.0101, 0.7834, 0.9027], ["O", 0.7322, 0.6989, 0.4571], ["O", 0.9434, 0.5787, 0.8937], ["O", 0.0406, 0.9736, 0.8676], ["O", 0.3391, 0.1481, 0.9044], ["Nd", 0.5466, 0.5344, 0.8303], ["O", 0.5042, 0.4772, 0.4701], ["O", 0.9604, 0.2096, 0.5281], ["O", 0.012, 0.0354, 0.7193], ["O", 0.7192, 0.1017, 0.5643], ["O", 0.2675, 0.2197, 0.4627], ["O", 0.102, 0.2469, 0.7571], ["N", 0.9912, 0.9677, 0.6501], ["Nd", 0.3765, 0.7996, 0.5124], ["Nd", 0.8011, 0.5327, 0.4876], ["Nd", 0.1985, 0.0491, 0.7594], ["O", 0.5828, 0.4616, 0.7659], ["Nd", 0.382, 0.3732, 0.9113], ["O", 0.3846, 0.3633, 0.4152], ["Nd", 0.3993, 0.0355, 0.8401], ["O", 0.553, 0.8938, 0.8148], ["O", 0.3479, 0.9673, 0.7216], ["O", 0.2261, 0.1466, 0.8262], ["Nd", 0.0519, 0.4768, 0.9374], ["Nd", 0.9054, 0.1552, 0.7753], ["O", 0.3878, 0.3731, 0.9856], ["N", 0.2287, 0.7256, 0.4656], ["Nd", 0.7198, 0.285, 0.5444], ["O", 0.8954, 0.8659, 0.4309], ["B", 0.5476, 0.1923, 0.7555], ["Nd", 0.4604, 0.8378, 0.7518], ["Nd", 0.4669, 0.4417, 0.7103], ["Nd", 0.1015, 0.4429, 0.7328], ["Nd", 0.8019, 0.4555, 0.6354], ["Nd", 0.1105, 0.5775, 0.5538], ["O", 0.2335, 0.172, 0.6649], ["O", 0.878, 0.2648, 0.7164], ["O", 0.1995, 0.7597, 0.5498], ["O", 0.6219, 0.7341, 0.8533], ["O", 0.3062, 0.9179, 0.9607], ["Nd", 0.1572, 0.1129, 0.5085], ["O", 0.2554, 0.5311, 0.9524], ["Nd", 0.1987, 0.931, 0.5917], ["Nd", 0.9005, 0.7383, 0.6503], ["O", 0.0385, 0.9856, 0.7966]]}, "structure_after_r2scan": {"lattice_angstrom": [[11.361, 0.0, 0.0], [0.0, 11.361, 0.0], [0.0, 0.0, 34.323]], "sites_fractional": [["Ge", 0.9843, 0.9838, 0.4118], ["Ge", 0.2541, 0.2604, 0.4143], ["Ge", 0.9712, 0.5086, 0.4139], ["Ge", 0.2687, 0.7798, 0.4238], ["Ge", 0.4766, 0.9913, 0.4133], ["Ge", 0.7563, 0.2843, 0.4213], ["Ge", 0.4802, 0.487, 0.4134], ["Ge", 0.7635, 0.7659, 0.4138], ["Ge", 0.116, 0.384, 0.3773], ["Ge", 0.3625, 0.122, 0.371], ["Ge", 0.1294, 0.874, 0.3738], ["Ge", 0.3687, 0.6385, 0.3777], ["Ge", 0.6198, 0.3775, 0.3724], ["Ge", 0.8665, 0.1341, 0.3787], ["Ge", 0.6213, 0.8805, 0.3751], ["Ge", 0.8664, 0.632, 0.3685], ["Ge", 0.9975, 0.2523, 0.3339], ["Ge", 0.245, 0.9968, 0.3295], ["Ge", 0.0033, 0.752, 0.3306], ["Ge", 0.2499, 0.5039, 0.3341], ["Ge", 0.4971, 0.2467, 0.3316], ["Ge", 0.749, 0.0033, 0.3332], ["Ge", 0.501, 0.7501, 0.3328], ["Ge", 0.7469, 0.4977, 0.3299], ["Ge", 0.125, 0.125, 0.2896], ["Ge", 0.375, 0.375, 0.2896], ["Ge", 0.125, 0.625, 0.2896], ["Ge", 0.375, 0.875, 0.2896], ["Ge", 0.625, 0.125, 0.2896], ["Ge", 0.875, 0.375, 0.2896], ["Ge", 0.625, 0.625, 0.2896], ["Ge", 0.875, 0.875, 0.2896], ["Ge", 0.0, 0.0, 0.2482], ["Ge", 0.25, 0.25, 0.2482], ["Ge", 0.0, 0.5, 0.2482], ["Ge", 0.25, 0.75, 0.2482], ["Ge", 0.5, 0.0, 0.2482], ["Ge", 0.75, 0.25, 0.2482], ["Ge", 0.5, 0.5, 0.2482], ["Ge", 0.75, 0.75, 0.2482], ["Ge", 0.125, 0.375, 0.2069], ["Ge", 0.375, 0.125, 0.2069], ["Ge", 0.125, 0.875, 0.2069], ["Ge", 0.375, 0.625, 0.2069], ["Ge", 0.625, 0.375, 0.2069], ["Ge", 0.875, 0.125, 0.2069], ["Ge", 0.625, 0.875, 0.2069], ["Ge", 0.875, 0.625, 0.2069], ["Ge", 0.0, 0.25, 0.1655], ["Ge", 0.25, 0.0, 0.1655], ["Ge", 0.0, 0.75, 0.1655], ["Ge", 0.25, 0.5, 0.1655], ["Ge", 0.5, 0.25, 0.1655], ["Ge", 0.75, 0.0, 0.1655], ["Ge", 0.5, 0.75, 0.1655], ["Ge", 0.75, 0.5, 0.1655], ["Ge", 0.125, 0.125, 0.1241], ["Ge", 0.375, 0.375, 0.1241], ["Ge", 0.125, 0.625, 0.1241], ["Ge", 0.375, 0.875, 0.1241], ["Ge", 0.625, 0.125, 0.1241], ["Ge", 0.875, 0.375, 0.1241], ["Ge", 0.625, 0.625, 0.1241], ["Ge", 0.875, 0.875, 0.1241], ["Ge", 0.0012, 0.9988, 0.0822], ["Ge", 0.2535, 0.2471, 0.0808], ["Ge", 0.0028, 0.4957, 0.0812], ["Ge", 0.2516, 0.7496, 0.0812], ["Ge", 0.5019, 0.9995, 0.0808], ["Ge", 0.755, 0.245, 0.0813], ["Ge", 0.4997, 0.5014, 0.0825], ["Ge", 0.7525, 0.7464, 0.0837], ["Ge", 0.1256, 0.3689, 0.0376], ["Ge", 0.3717, 0.1154, 0.037], ["Ge", 0.1239, 0.8742, 0.0403], ["Ge", 0.3846, 0.6323, 0.0385], ["Ge", 0.6255, 0.3724, 0.0425], ["Ge", 0.8832, 0.1218, 0.0375], ["Ge", 0.6378, 0.8753, 0.0414], ["Ge", 0.8724, 0.6199, 0.0415], ["Ge", 0.0329, 0.2158, 0.9933], ["Ge", 0.2256, 0.0058, 0.9946], ["Ge", 0.9799, 0.7606, 0.0015], ["Ge", 0.2749, 0.485, 0.0009], ["Ge", 0.488, 0.2664, 0.0002], ["Ge", 0.7771, 0.9745, 0.9962], ["Ge", 0.5385, 0.738, 0.9982], ["Ge", 0.7331, 0.5076, 0.0003], ["O", 0.5164, 0.7954, 0.9517], ["O", 0.6552, 0.5105, 0.5372], ["O", 0.3963, 0.3525, 0.6225], ["O", 0.6313, 0.3981, 0.6863], ["Nd", 0.1724, 0.7127, 0.8165], ["O", 0.5253, 0.8786, 0.5462], ["Nd", 0.8767, 0.063, 0.5895], ["N", 0.1294, 0.1105, 0.9702], ["O", 0.8263, 0.6118, 0.7819], ["O", 0.6757, 0.4793, 0.8579], ["B", 0.0328, 0.4988, 0.6438], ["O", 0.8294, 0.5662, 0.6895], ["O", 0.2276, 0.4486, 0.5652], ["O", 0.355, 0.9983, 0.6162], ["Nd", 0.8804, 0.4962, 0.8316], ["Nd", 0.4851, 0.2606, 0.469], ["Nd", 0.2226, 0.3388, 0.8171], ["O", 0.102, 0.1407, 0.5806], ["Nd", 0.8441, 0.809, 0.7678], ["O", 0.9751, 0.5904, 0.4574], ["O", 0.884, 0.8685, 0.9773], ["O", 0.8109, 0.3373, 0.7983], ["B", 0.4836, 0.779, 0.8317], ["O", 0.7073, 0.0432, 0.9566], ["N", 0.5857, 0.9977, 0.6929], ["Nd", 0.7498, 0.4536, 0.7407], ["O", 0.9839, 0.9257, 0.542], ["Nd", 0.6679, 0.6219, 0.9084], ["O", 0.4567, 0.562, 0.9016], ["O", 0.8593, 0.4029, 0.4305], ["O", 0.9695, 0.2841, 0.9505], ["O", 0.5929, 0.3702, 0.6017], ["B", 0.508, 0.3037, 0.6208], ["O", 0.4482, 0.6505, 0.5548], ["N", 0.9139, 0.434, 0.5345], ["O", 0.2724, 0.407, 0.7538], ["O", 0.9122, 0.8449, 0.7053], ["Nd", 0.4881, 0.0548, 0.5682], ["O", 0.461, 0.1585, 0.7895], ["O", 0.7776, 0.2332, 0.8759], ["N", 0.3709, 0.6526, 0.7235], ["Nd", 0.3386, 0.7299, 0.9165], ["Nd", 0.6743, 0.1953, 0.6856], ["O", 0.149, 0.648, 0.7421], ["O", 0.8315, 0.2296, 0.6321], ["Nd", 0.7571, 0.2431, 0.9367], ["O", 0.3846, 0.8845, 0.4369], ["O", 0.8301, 0.8483, 0.5827], ["O", 0.2733, 0.9976, 0.5369], ["O", 0.9199, 0.724, 0.5348], ["B", 0.0061, 0.936, 0.8336], ["Nd", 0.6308, 0.2646, 0.8329], ["Nd", 0.6764, 0.9235, 0.8546], ["O", 0.0315, 0.683, 0.9607], ["O", 0.4778, 0.2235, 0.7221], ["O", 0.9902, 0.813, 0.8267], ["O", 0.5357, 0.0809, 0.4492], ["Nd", 0.0164, 0.7895, 0.4785], ["Nd", 0.1339, 0.1467, 0.8975], ["O", 0.6488, 0.1953, 0.7611], ["O", 0.0827, 0.4942, 0.8075], ["O", 0.3886, 0.7082, 0.8213], ["O", 0.7011, 0.288, 0.4706], ["Nd", 0.9931, 0.1921, 0.6744], ["Nd", 0.379, 0.0888, 0.675], ["B", 0.9118, 0.8324, 0.5536], ["Nd", 0.6401, 0.7123, 0.5604], ["B", 0.9354, 0.3215, 0.5303], ["O", 0.4168, 0.361, 0.8466], ["O", 0.7065, 0.6484, 0.6189], ["O", 0.5387, 0.2404, 0.9517], ["B", 0.9539, 0.9521, 0.6903], ["O", 0.7713, 0.9683, 0.8005], ["O", 0.2537, 0.8959, 0.7966], ["O", 0.0454, 0.9995, 0.459], ["O", 0.5291, 0.1925, 0.6338], ["O", 0.7686, 0.4522, 0.9539], ["B", 0.2578, 0.6477, 0.7309], ["N", 0.9892, 0.5855, 0.6215], ["O", 0.1684, 0.3524, 0.8903], ["O", 0.7742, 0.7888, 0.8941], ["N", 0.0745, 0.4041, 0.6626], ["O", 0.1675, 0.706, 0.8814], ["O", 0.6357, 0.6208, 0.9819], ["B", 0.6273, 0.909, 0.7127], ["Nd", 0.1966, 0.3015, 0.6127], ["Nd", 0.4753, 0.0217, 0.9321], ["O", 0.5654, 0.0885, 0.8709], ["O", 0.4944, 0.2617, 0.5338], ["O", 0.6506, 0.8189, 0.7346], ["Nd", 0.4362, 0.4605, 0.5604], ["O", 0.4114, 0.8907, 0.8854], ["Nd", 0.972, 0.7785, 0.9012], ["O", 0.73, 0.7033, 0.4587], ["O", 0.9262, 0.5768, 0.8915], ["O", 0.0224, 0.9718, 0.8717], ["O", 0.3303, 0.1428, 0.904], ["Nd", 0.5049, 0.5351, 0.829], ["O", 0.5368, 0.4769, 0.4608], ["O", 0.9299, 0.2077, 0.5278], ["O", 0.9808, 0.0367, 0.7202], ["O", 0.6903, 0.1071, 0.5673], ["O", 0.2498, 0.2122, 0.4635], ["O", 0.0702, 0.2485, 0.7633], ["N", 0.9628, 0.9787, 0.6494], ["Nd", 0.3413, 0.7992, 0.5246], ["Nd", 0.7694, 0.5204, 0.4837], ["Nd", 0.1622, 0.0561, 0.764], ["O", 0.5616, 0.4628, 0.7688], ["Nd", 0.3681, 0.3717, 0.9124], ["O", 0.3738, 0.3655, 0.4206], ["Nd", 0.3787, 0.0408, 0.8399], ["O", 0.5059, 0.8842, 0.8124], ["O", 0.3037, 0.9752, 0.7221], ["O", 0.2031, 0.1447, 0.8299], ["Nd", 0.0463, 0.4792, 0.9306], ["Nd", 0.8708, 0.1577, 0.7742], ["O", 0.3783, 0.3724, 0.9854], ["N", 0.2119, 0.7424, 0.4702], ["Nd", 0.6982, 0.29, 0.5457], ["O", 0.8877, 0.8612, 0.4269], ["B", 0.5266, 0.1887, 0.7577], ["Nd", 0.4131, 0.8435, 0.752], ["Nd", 0.4416, 0.4404, 0.7189], ["Nd", 0.0844, 0.4364, 0.7388], ["Nd", 0.7621, 0.4639, 0.6376], ["Nd", 0.0787, 0.5854, 0.5597], ["O", 0.1999, 0.177, 0.6654], ["O", 0.8484, 0.2703, 0.7166], ["O", 0.1803, 0.7634, 0.5644], ["O", 0.5771, 0.7289, 0.8512], ["O", 0.3013, 0.9228, 0.9596], ["Nd", 0.1295, 0.1058, 0.5096], ["O", 0.2406, 0.524, 0.9521], ["Nd", 0.1734, 0.951, 0.597], ["Nd", 0.8647, 0.7396, 0.6475], ["O", 0.0031, 0.0074, 0.802]]}, "definitions": "The barrier for holes is the channel's valence edge less the insulator's, and that for electrons is the insulator's conduction edge less the channel's. By our own rule, the glass's valence edge passes over one filled level for every 20 anions, which in oxides usually puts it 0.2 to 0.7 eV under the highest, and with nitrogen can put it further. Its conduction edge passes over up to as many empty levels that are spread over fewer than ten atoms.", "notes_on_the_results": {"why_null": "Most of this design's stacks have no gap, so charge can cross their interfaces and pin the line-up. The mean barriers are left null, as are those of each stack with no gap."}, "run_times": ["r²SCAN and HSE06 on the channel's crystal in our DFT code (8 atoms): 44 s on 16 vCPUs (Intel Xeon).", "melt, quench and vibrations of the glass with PET-MAD, 6 runs (97 atoms): 2,103 to 2,164 s each on 4 vCPUs (AMD EPYC).", "r²SCAN relaxation of the glass in our DFT code, 6 runs (97 atoms): 288 to 795 s each on 16 vCPUs (AMD EPYC).", "levels of the glass in our DFT code, once with HSE06 and twice with dielectric-dependent PBE0, 6 runs (97 atoms): 206 to 403 s each on 16 vCPUs (AMD EPYC, Intel Xeon).", "melt and quench of the insulator on the channel with PET-MAD, 10 runs (225 atoms): 506 to 1,384 s each on 16 vCPUs (AMD EPYC, Intel Xeon).", "r²SCAN relaxation of the stack in our DFT code, 10 runs (225 atoms): 424 to 738 s each on 16 vCPUs (AMD EPYC)."]}